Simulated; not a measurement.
{"formula": "Co4Ir5", "space_group": "I4/mmm", "property": "relaxed structure and formation energy", "method": {"name": "r²SCAN", "program": "our DFT code", "known_error": "On magnetic metals in our tests, it missed measured formation enthalpies by 0.08 eV per atom and volumes by 2% on average. Its competing phases and elements may have used any of our builds. Put on one zero, their energies agreed within 0.13 meV per atom in nine of ten, but about one magnetic run in fifty ended in another state."}, "notes": ["A learned potential took the relaxation's first steps, and DFT finished it. No distortion of lower symmetry was looked for, except any that an order of spins or orbitals brings, so the crystal may be unstable against one.", "The values with spin–orbit coupling rest on a further run, with no atom moved and the spins started along c. All the others leave it out. In our tests on six compounds, our DFT code and VASP differed by 0.01 eV per atom on average in the coupling's effect on the formation energy.", "The hull is built from a list of measured and predicted phases of these elements, in the same method. Most of those were relaxed by a learned potential and then loosely by DFT, which in a few left the potential's cell as it was.", "In our tests the cohesive energies of 22 transition metals missed by 0.4 eV per atom on average, and a compound carries its elements' errors in proportion.", "The states at the Fermi level are averaged over about 0.1 eV.", "A label such as Ir1 counts that element's sites, in the structure's order.", "The formation energy is relative to ferromagnetic fcc Co (lower in r²SCAN than its usual form) and fcc Ir.", "Our list of phases has no other structure of this formula, so none was compared.", "r²SCAN puts the magnetic metals Cr, Fe and Co too low in energy beside many of their compounds, so one that has been made can seem unstable, most of all where that element is among its competing phases. In our tests, the formation energies of CoSb, Co₂P, Zr₂Co, HfCo₂, FeGe, FeSi and Cr₃Si lay about 0.1 to 0.2 eV per atom above measured ones, but those of Pt's alloys with Cr or Fe (CrPt₃, FePt, FePt₃ and Fe₃Pt) lay about as far below.", "r²SCAN can give a metal moments that are too large, or that the real one lacks, and can choose the wrong order."], "caution": "Some of these results are doubtful; see the notes after them.", "structure": {"cell": {"a": 7.874, "c": 3.767}, "sites": [["Co", "8i", 0.3354, 0, 0], ["Ir", "2a", 0, 0, 0], ["Ir", "8h", 0.3317, 0.3317, 0]], "relaxed_in": "r²SCAN", "before_relaxation": {"source": "a calculated one from the Alexandria database", "space_group": "I4/mmm", "cell": {"a": 7.913, "c": 3.774}, "sites": [["Co", "8i", 0.3403, 0, 0], ["Ir", "2a", 0, 0, 0], ["Ir", "8h", 0.3314, 0.3314, 0]]}}, "values": {"formation_energy_eV_per_atom": 0.086, "energy_above_hull_meV_per_atom": 86, "cohesive_energy_eV_per_atom": 5.97, "band_gap_eV": 0.0, "states_at_fermi_level_per_eV_per_atom": 1.05, "unenhanced_sommerfeld_coefficient_mJ_per_K2_per_mol_of_atoms": 2.48, "density_g_per_cm3": 17.02, "volume_Å3_per_atom": 12.97, "magnetic_order": "antiferromagnetic", "kind_of_order_is_decided_in_this_method": true, "net_moment_μB_per_formula_unit": 0.0, "formation_energy_with_spin_orbit_eV_per_atom": 0.076, "band_gap_with_spin_orbit_eV": 0.0, "states_at_fermi_level_with_spin_orbit_per_eV_per_atom": 1.05, "dimensions_of_bonding": 3, "is_polar": false, "nearest_neighbours_Å": {"Co–Co": 2.59, "Co–Ir": 2.61}, "neighbours": {"Co": "5 Co (1 at 2.59 and 4 at 2.63 Å) and 7 Ir (2 at 2.61, 1 at 2.64 and 4 at 2.65 Å) [cuboctahedron]", "Ir1": "4 Co at 2.64 Å and 8 Ir at 2.66 Å [cuboctahedron]", "Ir2": "6 Co (2 at 2.61 and 4 at 2.65 Å) and 6 Ir (2 at 2.62, 2 at 2.65 and 2 at 2.66 Å) [cuboctahedron]"}, "lowest_mixture_of_other_formulas": [{"formula": "Ir", "share_of_atoms": 0.556}, {"formula": "Co", "share_of_atoms": 0.444}], "energy_above_that_mixture_meV_per_atom": 86}, "notes_on_the_results": {"notes": ["In its magnetic order, a distortion strains the crystal by up to 0.5% and shifts atoms by up to 0.04 Å, which is averaged out in the structure that is given."]}, "run_times": {"relaxation_and_ground_state": ["The learned potential PET-OMat, first guess at the structure, which DFT may not use (9 atoms): 11 s on 4 vCPUs (AMD EPYC).", "Our DFT code, r²SCAN single point, 7 runs (9 atoms): from 9 s (375 k-points, light settings) to 36 s (375 k-points, spin-polarised, light settings) on 4 vCPUs (AMD EPYC), summing to 2.0 min.", "Our DFT code, r²SCAN single point, 15 runs (spin-polarised): from 10 s (9 atoms, 1,029 k-points) to 60 s (18 atoms, 648 k-points) on 16 vCPUs (AMD EPYC), summing to 5.5 min.", "Our DFT code, r²SCAN relaxation, 8 runs (spin-polarised): from 14 s (9 atoms, 320 k-points, 6 steps) to 59 s (18 atoms, 180 k-points, 9 steps) on 16 vCPUs (AMD EPYC), summing to 5.6 min.", "Our DFT code, r²SCAN single point with band energies (18 atoms, 648 k-points, bands at 181 k-points, spin-polarised): 99 s on 16 vCPUs (AMD EPYC).", "Our DFT code, r²SCAN single point with density of states (18 atoms, 96 k-points, 768-point k-mesh for the density of states, spin-polarised): 35 s on 16 vCPUs (AMD EPYC).", "Our DFT code, r²SCAN+SOC single point with density of states (18 atoms, 96 k-points, 768-point k-mesh for the density of states): 3.3 min on 16 vCPUs (AMD EPYC).", "Together these used 4.6 vCPU-hours."]}}